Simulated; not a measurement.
{"formula": "Sc2ZrRu3Si3", "space_group": "Amm2", "property": "Bader charges", "method": {"name": "r²SCAN, with Bader's analysis of the density", "program": "our DFT code", "known_error": "In our tests on over 100 crystals, our DFT code's and VASP's mean charges of an element differed by 0.01 e in the median, and by about 0.3 e at most, in perchlorates, where our DFT code's match a calculation with all the electrons."}, "notes": ["Sites are numbered by element in the order of the structure's list, and are given only where an element's atoms differ by 0.05 e or more.", "A Bader charge is not an oxidation state: in a salt it's usually smaller, and in an alloy it also counts how the atoms share the space.", "Our own script averages the atoms' charges, and gives any maximum of the density on a bond between two like atoms of a non-metal or metalloid to those atoms.", "Electrons between the atoms, as in an electride, count as an atom's unless the density has a maximum there."], "caution": "The crystal's structure or ground state is in some doubt; see the notes after the results.", "structure": {"cell": {"a": 3.458, "b": 11.811, "c": 6.851}, "sites": [["Sc", "4d", 0, 0.2022, 0], ["Zr", "2a", 0, 0, 0.3883], ["Ru", "2b", 0.5, 0, 0.0448], ["Ru", "4e", 0.5, 0.1236, 0.6706], ["Si", "2a", 0, 0, 0.7968], ["Si", "4e", 0.5, 0.1691, 0.2958]], "relaxed_in": "r²SCAN", "starting_structure": "a calculated one from the Open Quantum Materials Database"}, "values": {"mean_charges_e": {"Sc": 1.57, "Zr": 1.63, "Ru": -0.97, "Si": -0.62}, "charges_of_unlike_sites_e": {"Si1": 0.26, "Si2": -1.06}, "mean_basin_volumes_Å3": {"Sc": 10.0, "Zr": 12.9, "Ru": 19.4, "Si": 16.3}}, "ground_state": {"method": "r²SCAN", "program": "our DFT code", "energy_above_hull_meV_per_atom": 2, "magnetic_order": "ferrimagnetic", "kind_of_order_is_decided_in_this_method": false}, "notes_on_the_results": {"notes": ["The remaining notes are on the crystal's structure and ground state.", "The magnetic order is undecided, since the lowest states are too close to rank with confidence. DFT often gives a metal weak moments that the real one lacks, so this one's may not be real."]}, "run_times": {"this_property": ["Our DFT code, r²SCAN single point with Bader charges (9 atoms, 1,296 k-points, spin-polarised): 65 s on 16 vCPUs (AMD EPYC)."]}}